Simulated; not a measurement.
{"formula": "La11Y5O24", "space_group": "C2", "property": "Seebeck coefficient against doping and temperature", "of": {"carriers": "holes"}, "method": {"name": "Boltzmann equation at a constant relaxation time, on HSE06's bands with spin–orbit coupling, as our own script fitted them to its levels and r²SCAN's", "program": "The DFT code and BoltzTraP2 26.3.1", "known_error": "In our only tests with gaps over 1 eV in r²SCAN, on three oxides and TiCoSb, whose gaps reach 2.2 eV, it fell short of all 14 measured coefficients, typically by a third."}, "notes": ["BoltzTraP2 interpolated the bands from 128 k-points that symmetry leaves distinct, and misses further points near the edges by about 2 meV.", "Each mass is that of one parabolic band with as many holes and the same conductivity or Seebeck coefficient.", "The values without an axis are for grains of all orientations side by side. In so low a symmetry the axes are the conductivity's principal ones, which are found anew at each doping and temperature.", "While one sign of carrier conducts, the coefficient depends on how the relaxation time changes with energy, and not on its length. The second set of values has scattering in proportion to the density of states, which in doped crystals missed measurements by more, nearly always falling short, and sometimes had the wrong sign.", "Doping only moves the Fermi level in the static crystal's bands, which is crude at 10²¹ per cm³. Phonon drag and polarons are left out, and whether the crystal can be so doped or so heated isn't calculated.", "The remaining notes are on the crystal's structure and ground state.", "The gap in r²SCAN is typically 20 to 30% too narrow, by our tests."], "caution": "Some of these results are doubtful; see the notes after them.", "values": {"net_doping_per_cm3": [1e+18, 1e+19, 1e+20, 1e+21], "seebeck_coefficient_microvolt_per_K": {"300 K": [565, 368, 189, 68], "600 K": [699, 501, 307, 134], "900 K": [775, 577, 380, 193]}, "seebeck_coefficient_with_scattering_by_density_of_states_microvolt_per_K": {"300 K": [483, 286, 102, -30], "600 K": [610, 412, 217, 37], "900 K": [687, 489, 291, 99]}, "seebeck_coefficient_by_axis_microvolt_per_K": {"best conducting": {"300 K": [554, 357, 175, 70], "600 K": [690, 492, 298, 132], "900 K": [774, 576, 379, 196]}, "second": {"300 K": [571, 375, 196, 69], "600 K": [701, 503, 308, 133], "900 K": [772, 574, 376, 188]}, "third": {"300 K": [573, 377, 199, 64], "600 K": [708, 510, 315, 139], "900 K": [780, 582, 385, 197]}}, "conductivity_over_relaxation_time_1e18_per_ohm_m_s": {"300 K": [0.011, 0.11, 0.98, 4.8], "600 K": [0.0045, 0.044, 0.42, 2.9], "900 K": [0.0023, 0.023, 0.23, 1.8]}, "conductivity_over_relaxation_time_by_axis_1e18_per_ohm_m_s": {"best conducting": {"300 K": [0.014, 0.13, 1.1, 5.2], "600 K": [0.0048, 0.048, 0.45, 3.0], "900 K": [0.0024, 0.024, 0.24, 1.9]}, "second": {"300 K": [0.011, 0.11, 0.99, 4.6], "600 K": [0.0046, 0.046, 0.44, 2.9], "900 K": [0.0024, 0.024, 0.23, 1.9]}, "third": {"300 K": [0.0094, 0.092, 0.81, 4.4], "600 K": [0.004, 0.039, 0.37, 2.7], "900 K": [0.0021, 0.021, 0.21, 1.7]}}, "fermi_level_below_the_valence_band_top_eV": {"300 K": [-0.11, -0.05, 0.02, 0.11], "600 K": [-0.31, -0.19, -0.07, 0.06], "900 K": [-0.55, -0.37, -0.19, 0.0]}, "conductivity_mass_in_electron_masses": {"300 K": [2.5, 2.5, 2.9, 5.9], "600 K": [6.3, 6.3, 6.7, 9.8], "900 K": [12, 12, 12, 15]}, "seebeck_mass_in_electron_masses": {"300 K": [1.7, 1.8, 1.9, 2.3], "600 K": [2.5, 2.5, 2.5, 2.6], "900 K": [3.0, 3.0, 3.0, 3.0]}, "highest_power_factor_over_relaxation_time_1e10_W_per_m_K2_s": {"300 K": 3.6, "600 K": 5.7, "900 K": 6.9}, "doping_at_that_power_factor_per_cm3": {"300 K": 2e+20, "600 K": 5e+20, "900 K": 1e+21}, "seebeck_coefficient_at_that_power_factor_microvolt_per_K": {"300 K": 152, "600 K": 182, "900 K": 193}, "gap_of_these_bands_eV": 4.59}, "structure": {"cell": {"a": 15.718, "b": 11.13, "c": 11.132, "beta": 134.73}, "sites": [["La", "2a", 0, 0, 0], ["La", "2a", 0, 0.4984, 0], ["La", "2b", 0, 0.937, 0.5], ["La", "4c", 0.2164, 0.4661, 0.4687], ["La", "4c", 0.22, 0.9683, 0.9707], ["La", "4c", 0.2474, 0.7151, 0.7157], ["La", "4c", 0.2494, 0.2198, 0.779], ["Y", "2b", 0, 0.4321, 0.5], ["Y", "4c", 0.0005, 0.2191, 0.7487], ["Y", "4c", 0.0018, 0.7154, 0.7498], ["O", "4c", 0.0895, 0.5838, 0.4798], ["O", "4c", 0.0953, 0.8442, 0.9792], ["O", "4c", 0.0965, 0.0921, 0.7115], ["O", "4c", 0.0962, 0.3439, 0.2123], ["O", "4c", 0.1237, 0.3587, 0.7713], ["O", "4c", 0.1267, 0.0831, 0.2828], ["O", "4c", 0.1263, 0.8492, 0.4712], ["O", "4c", 0.1269, 0.5836, 0.974], ["O", "4c", 0.1284, 0.3151, 0.5094], ["O", "4c", 0.1344, 0.1244, 0.0101], ["O", "4c", 0.1348, 0.6225, 0.2612], ["O", "4c", 0.1353, 0.8141, 0.7584]], "relaxed_in": "r²SCAN", "starting_structure": "a guess, made by putting other elements into another crystal's structure, and relaxing or resizing it with learned potentials"}, "ground_state": {"method": "r²SCAN", "program": "dft", "energy_above_hull_meV_per_atom": 26, "magnetic_order": "none"}, "notes_on_the_results": {"notes": ["The bands are r²SCAN's, corrected by a fit to HSE06's own levels at 36 k-points. Near the edges the fit misses a point that is left out of it by about 2 meV, on average.", "The bands have a gap of 4.59 eV, against a gap of 3.55 eV in r²SCAN with spin–orbit coupling. HSE06 places f bands only roughly, so these results would be unreliable if the narrow f bands of La lay near a band edge, which this calculation doesn't tell.", "Within 0.3 eV of their top, the valence bands have maxima at the zone-boundary point k = (1, 0, 0) (one valley), at the zone-boundary point k = (1, 0, 0) (one valley, in one spin–orbit branch, 0.14 eV lower), at the zone-boundary point k = (0, 0, 0.5) (one valley, in one spin–orbit branch, 0.15 eV lower), at the zone-boundary point k = (1, 0, −0.5) (one valley, in one spin–orbit branch, 0.15 eV lower) and further off at other points. Here k is in the reciprocal axes of the conventional cell. Valleys with a barrier of under 15 meV between them count as one. Where the coupling parts the spins, a valley that is named for a point may lie beside it.", "The highest power factor is sought among the dopings of 10¹⁷ to 10²¹ per cm³ that give the coefficient the carriers' own sign, and leave the Fermi level within 0.5 eV of the gap. At 900 K it is still rising at one of those limits."]}, "run_times": {"this_property": ["r²SCAN+SOC single point with band energies, 7 runs (40 atoms, 16 k-points): from 1.7 min (bands at 5 k-points) to 6.7 min (bands at 45 k-points) on 16 vCPUs, summing to 25 min.", "Gaussian-process model of a hybrid's correction to the bands, 3 runs: 1 to 2 s each on 4 vCPUs (AMD EPYC), summing to 4 s.", "HSE06+SOC single point with band energies, 5 runs (40 atoms, 2×2×2 k-mesh, bands at 6 k-points, light settings): 7.6 to 11 min each on 32 vCPUs (Intel Xeon), summing to 49 min.", "BoltzTraP2, band interpolation and Boltzmann transport (40 atoms, 76 bands, 128 irreducible k-points): 9 s on 4 vCPUs (AMD EPYC).", "BoltzTraP2, band interpolation and search for valleys (40 atoms, 76 bands, 128 irreducible k-points): 3 s on 4 vCPUs (AMD EPYC).", "Together these used 33 vCPU-hours."]}}